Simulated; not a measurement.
{"formula": "Ca3Ni2Ge4", "space_group": "C2/m", "property": "optical response and colour of a metal", "method": {"name": "r²SCAN", "program": "dft", "known_error": "In our tests on 21 metals, its reflectance near 633 nm missed the measured one by 4 percentage points in the median, but by 19 to 28 in copper, TiN and AuAl₂, and in an earlier test by 38 in VN."}, "notes": ["The spectrum is that of independent particles, without local fields or spin–orbit coupling. The free electrons' damping isn't calculated, but taken as 0.1 eV. The transitions between bands are smeared by 0.1 eV, and their lifetimes, which would smooth peaks and dips, are left out.", "A reflectance is a flat surface's at normal incidence, and the colour is that of its mirror reflection in daylight. They and ε are means over polarisations. The film is free-standing and has that mean ε, and the sunlight is AM1.5G. The sphere is far smaller than the wavelength, and a value for a range is a mean over photon energy. The dip is the lowest clear local minimum from 390 to 750 nm, and its place is only rough.", "The lowest plasmon is taken as the first energy at which ε₁ rises through zero with an ε₂ under 2, or under 5 if that zero is sharp. The strongest peak of energy loss can lie far higher. Over 8 eV ε₁ often grazes zero, so the plasmon can be many eV wide, and another zero could have counted. Its energy hasn't been tested against measurement."], "structure": {"cell": {"a": 11.349, "b": 3.958, "c": 8.417, "beta": 97.93}, "sites": [["Ca", "2a", 0, 0, 0], ["Ca", "4i", 0.335, 0, 0.3394], ["Ni", "4i", 0.3908, 0, 0.7212], ["Ge", "4i", 0.0573, 0, 0.3818], ["Ge", "4i", 0.2839, 0, 0.9307]], "relaxed_in": "r²SCAN", "starting_structure": "a calculated one from the Alexandria database"}, "values": {"unscreened_plasma_energy_of_free_electrons_eV": 3.9, "least_unscreened_plasma_energy_over_polarisations_eV": 1.69, "polarisation_of_plasmon_and_onset": "in the direction in which the crystal conducts best", "lowest_plasmon_eV": 14.0, "interband_onset_eV": null, "reflectance_percent": {"450 nm": 38, "550 nm": 45, "633 nm": 48, "650 nm": 46}, "permittivity_at_633_nm": {"ε1": 0.36, "ε2": 13}, "dip_in_reflectance": {"wavelength_nm": 440, "reflectance_percent": 38}, "interband_ε2": {"0.5 eV": 47, "0.75 eV": 25, "1 eV": 14, "1.25 eV": 16, "1.5 eV": 9.4, "2 eV": 12, "3 eV": 11, "5 eV": 7.0}, "colour_CIELAB": {"L*": 73, "a*": 2, "b*": 7, "C*": 8}, "sunlight_absorbed_by_an_opaque_piece_percent": 50, "daylight_through_a_10_nm_film_percent": 42, "width_of_hyperbolic_range_eV": 0.25, "absorption_of_a_small_sphere_in_water_um2_per_um3": {"400 to 700 nm": 18, "700 to 1350 nm": 7.0}, "mean_interband_ε2_from_800_to_2500_nm": 20}, "ground_state": {"method": "r²SCAN", "program": "dft", "energy_above_hull_meV_per_atom": 48, "magnetic_order": "none"}, "notes_on_the_results": {"notes": ["The free electrons' plasma energy is 3.90 eV (5.3 along b, 3.9 at 31° from c and 1.7 at 39° from a). The plasmon is given for light polarised in the direction in which the crystal conducts best. That polarisation's ε₁ first rises through zero at 2.37 eV, but with an ε₂ of 7.5 that is too damped to count as a plasmon. The lowest zero that is sharp, or has little loss, is the plasmon at 14.00 eV.", "Up to 8 eV, the mean ε₂ of the transitions between bands has local peaks of 13 at 1.9 eV and 11 at 3.1 eV. For light polarised in the direction in which the crystal conducts best, the ε₂ of the transitions between bands is already over 1 at 0.3 eV, the lowest energy that is looked at, so no onset is given. A clear window, in which it stays under 1 just above the plasmon, is looked for only where the plasmon lies under 5 eV.", "At 633 nm, by axis, ε is −4.7 + 12i along b, −3.3 + 22i at 27° from c and 9.1 + 5.7i at 35° from a. Depending on the polarisation, the reflectance runs from 30 to 58%, a contrast of 28 points.", "The absorption of a small sphere of it in water has no strong, clear peak between 0.5 and 5 eV, but rises to 59 μm² per μm³ by 5 eV. The sphere's plasmon needs ε₁ near −3.5 and a small ε₂.", "From 1.32 eV to 1.57 eV the crystal is hyperbolic: ε₁ is negative for one polarisation and positive for another, and in both larger in size than ε₂. The loss matters least at 1.50 eV, where ε is −13 + 11i along b and 7.2 + 6.1i at 48° from a. Its lower end is set by the negative ε₁, and just beyond it ε is −21 + 21i along b. Its upper end is set by the negative ε₁, and just beyond it ε is −9.8 + 10i along b.", "The remaining notes are on the crystal's structure and ground state.", "Another structure of this formula, one from Alexandria in space group C2/m too but with its atoms arranged differently, lies 8 meV per atom below the crystal."]}, "run_times": {"this_property": ["r²SCAN single point with independent-particle optics (9 atoms, 384 k-points, 142 bands, k·p interpolation between the k-points): 1.7 min on 16 vCPUs (Intel Xeon)."]}}